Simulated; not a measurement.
{"formula": "Fe4Al3B2", "space_group": "P4/mmm", "property": "relaxed structure and formation energy", "method": {"name": "r²SCAN", "program": "dft", "known_error": "On magnetic metals in our tests, it missed measured formation enthalpies by 0.08 eV per atom and volumes by 2% on average. Its competing phases and elements may have used one too. Put on one zero, their energies agreed within 0.13 meV per atom in nine of ten, but about one magnetic run in fifty ended in another state."}, "notes": ["A learned potential took the relaxation's first steps, and DFT finished it. No distortion of lower symmetry was looked for, except any that an order of spins or orbitals brings, so the crystal may be unstable against one.", "The hull is built from a list of measured and predicted phases of these elements, in the same method. Most of those were relaxed by a learned potential and then loosely by DFT, which in a few left the potential's cell as it was.", "In our tests the cohesive energies of 22 transition metals missed by 0.4 eV per atom on average, and a compound carries its elements' errors in proportion.", "The states at the Fermi level are averaged over about 0.1 eV.", "A label such as Fe1 counts that element's sites, in the structure's order.", "The formation energy is relative to ferromagnetic bcc Fe, fcc Al and α-rhombohedral B.", "Our list of phases has no other structure of this formula, so none was compared.", "r²SCAN puts the magnetic metals Cr, Fe and Co too low in energy beside many of their compounds, so one that has been made can seem unstable, most of all where that element is among its competing phases. In our tests, the formation energies of CoSb, Co₂P, Zr₂Co, HfCo₂, FeGe, FeSi and Cr₃Si lay about 0.1 to 0.2 eV per atom above measured ones, but those of Pt's alloys with Cr or Fe (CrPt₃, FePt, FePt₃ and Fe₃Pt) lay about as far below.", "r²SCAN can give a metal moments that are too large, or that the real one lacks, and can choose the wrong order."], "structure": {"cell": {"a": 8.059, "c": 2.789}, "sites": [["Fe", "4j", 0.3222, 0.3222, 0], ["Fe", "4l", 0.2608, 0, 0], ["Al", "1b", 0, 0, 0.5], ["Al", "1d", 0.5, 0.5, 0.5], ["Al", "4o", 0.1588, 0.5, 0.5], ["B", "4k", 0.1976, 0.1976, 0.5]], "relaxed_in": "r²SCAN", "before_relaxation": {"source": "a guess, made by putting other elements into another crystal's structure, and relaxing or resizing it with learned potentials", "space_group": "P4/mmm", "cell": {"a": 8.067, "c": 2.778}, "sites": [["Fe", "4j", 0.3223, 0.3223, 0], ["Fe", "4l", 0.2587, 0, 0], ["Al", "1b", 0, 0, 0.5], ["Al", "1d", 0.5, 0.5, 0.5], ["Al", "4o", 0.1569, 0.5, 0.5], ["B", "4k", 0.1971, 0.1971, 0.5]]}}, "values": {"formation_energy_eV_per_atom": -0.242, "energy_above_hull_meV_per_atom": 41, "cohesive_energy_eV_per_atom": 4.89, "band_gap_eV": 0.0, "states_at_fermi_level_per_eV_per_atom": 0.3, "unenhanced_sommerfeld_coefficient_mJ_per_K2_per_mol_of_atoms": 0.71, "density_g_per_cm3": 5.98, "volume_Å3_per_atom": 10.06, "magnetic_order": "antiferromagnetic", "kind_of_order_is_decided_in_this_method": true, "net_moment_μB_per_formula_unit": 0.0, "dimensions_of_bonding": 3, "is_polar": false, "nearest_neighbours_Å": {"Fe–B": 1.99, "Al–B": 2.25, "Fe–Al": 2.39}, "neighbours": {"Fe1": "2 B at 1.99 Å (89° apart), 6 Al (4 at 2.39 and 2 at 2.46 Å) and 6 Fe (2 at 2.64, 2 at 2.79 and 2 at 2.87 Å)", "Fe2": "4 B at 2.18 Å, 6 Al (2 at 2.52 and 4 at 2.70 Å) and 4 Fe (2 at 2.64 and 2 at 2.79 Å)", "Al1": "4 B at 2.25 Å, 8 Fe at 2.52 Å and 2 Al at 2.79 Å", "Al2": "8 Fe at 2.46 Å and 6 Al (4 at 2.75 and 2 at 2.79 Å)", "Al3": "8 Fe (4 at 2.39 and 4 at 2.70 Å), 2 B at 2.46 Å and 4 Al (1 at 2.56, 1 at 2.75 and 2 at 2.79 Å)", "B": "6 Fe (2 at 1.99 and 4 at 2.18 Å) and 3 Al (1 at 2.25 and 2 at 2.46 Å)"}, "lowest_mixture_of_other_formulas": [{"formula": "Fe2AlB2", "space_group": "Cmmm", "share_of_atoms": 0.556, "formation_energy_eV_per_atom": -0.314, "structure_is_from": "the Materials Project"}, {"formula": "Fe3Al4", "space_group": "C2/m", "share_of_atoms": 0.311, "formation_energy_eV_per_atom": -0.251, "structure_is_by_analogy": true}, {"formula": "Fe2Al", "space_group": "P-3m1", "share_of_atoms": 0.133, "formation_energy_eV_per_atom": -0.227, "structure_is_from": "Alexandria"}], "energy_above_that_mixture_meV_per_atom": 41}, "notes_on_the_results": {"notes": ["The relaxed crystal is itself among the listed phases, one built by analogy with a form of Ru₄Al₃B₂."]}, "run_times": {"relaxation_and_ground_state": ["The learned potential PET-OMat, first guess at the structure, which DFT may not use (18 atoms): 8 s on 4 vCPUs (AMD EPYC).", "r²SCAN single point, 6 runs (18 atoms): from 10 s (252 k-points, light settings) to 17 s (500 k-points) on 4 vCPUs (AMD EPYC), summing to 77 s.", "r²SCAN single point, 59 runs (spin-polarised): from 9 s (18 atoms, 224 k-points, light settings) to 81 s (18 atoms, 252 k-points, light settings) on 16 vCPUs, summing to 22 min.", "r²SCAN relaxation, 11 runs (spin-polarised): from 21 s (18 atoms, 224 k-points, 7 steps) to 39 s (36 atoms, 175 k-points, 7 steps) on 16 vCPUs, summing to 5.5 min.", "r²SCAN single point (36 atoms, 128 k-points, spin-polarised, light settings): 45 s on 16 vCPUs (AMD EPYC).", "r²SCAN single point with band energies (36 atoms, 320 k-points, bands at 88 k-points, spin-polarised): 88 s on 16 vCPUs (Intel Xeon).", "Together these used 8.1 vCPU-hours."]}}